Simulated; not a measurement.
{"title": "Selective deposition: Ru(EtCp)₂ [bis(ethylcyclopentadienyl)ruthenium] on a layer of the inhibitor Hacac [acetylacetone (enol)] on bare cubic TaN(100), distorted", "layer": {"each_molecule_binds_by": "Hacac → Hacac*", "molecules_in_the_full_cell": 4, "molecules_per_nm2": 2.6, "note": "The layer is taken as given here, whether or not it would form and last at a process's temperature."}, "notation": "A star marks what is bound to the surface, and an inhibitor's group is written as its formula in square brackets.", "series": [{"series": "Selective deposition: Ru(EtCp)₂ [bis(ethylcyclopentadienyl)ruthenium] on a layer of Hacac [acetylacetone (enol)] on each surface", "what_changes": "the surface"}, {"series": "Selective deposition: each precursor on a layer of Hacac [acetylacetone (enol)] on bare cubic TaN(100), distorted", "what_changes": "the precursor"}, {"series": "Selective deposition: Ru(EtCp)₂ [bis(ethylcyclopentadienyl)ruthenium] on a layer of each inhibitor on bare cubic TaN(100), distorted", "what_changes": "the inhibitor"}], "method": {"slab": "The slab was cut from the bulk crystal, with 3 atomic layers. The lowest is held at the bulk's places. The best arrangements from annealing with the learned potential PET-MAD-S were at most 0.01 eV lower in DFT. Learned potentials proposed the layer's packing. For this record DFT relaxed all but the 32 held atoms of the slab's 156 (Ta₄₈C₂₀H₃₂N₄₈O₈), in a periodic cell of 12.41 by 12.41 Å at 90° (1.54 nm²) that is 27.5 Å high. Those atoms and that height are the full layer's.", "dft": "Plane-wave PAW DFT, with a cutoff of 540 eV (around which the plane waves fade out), a 3×3 mesh of k-points centred on Γ, Gaussian smearing of 0.2 eV and a dipole correction. Each gas is one molecule in a box, at the same cutoff. Structures were converged on r²SCAN+rVV10's own forces, to 0.05 eV/Å, or at worst 0.1, unless a doubt says otherwise, by our optimiser, in which a learned potential only chooses the next point. Each energy is then a single point with a search for lower electronic states, magnetic ones included. The values in optB88-vdW and rev-vdW-DF2 are such single points on r²SCAN+rVV10's structures, and not those methods' own minima or saddles.", "search": "The structures were proposed by the potential PET-MAD (PET-MAD-S 1.6, learned from r²SCAN without spin), with D3(BJ) added. It would flatten this face, so its forces on the face's atoms were shifted to vanish at the clean slab's structure in DFT. For binding, the whole precursor was dropped on the layer from up to 30 starts, and the lowest were briefly annealed with the layer. A reaction's own start counts as bound too, unless the potential's way in to it has a hump that would hinder it. A lower start behind such a hump is noted, or listed as a reaction if it binds by over 1.8 eV. Each search's energies count from the lowest, in DFT, of a few forms of the layer alone, among them any lower one that it had itself made. These reactions were searched, unless a note says otherwise: the sort that is fastest on the clean face and up to two others, at the roomiest places that the layer leaves, and the likeliest of a few sorts of attack on the inhibitor. For each, the precursor was lowered into the layer from up to 30 starts, held with its bonds half made, and annealed. The lowest structures were climbed to saddles, or scanned along those bonds. Where the top was low, the precursor was also drawn back out by stages, to look for a higher point on its way in. DFT then converged the best path's top and its products, but didn't follow the path between them. A saddle has a negative curvature in DFT along the reacting bonds, and may have soft unstable motions besides. Where none was reached, the top is a structure that springs held, without the springs' energy, which can lie above or below the true saddle. Where the way in has a top too, the values are for the one whose free energy at 500 K is estimated to be higher, and each rate takes whichever is higher by its own method and temperature. One search or more was repeated with springs that keep the face's reacting atoms or the attacked inhibitor in place, as its first path had strayed. That can also bar a real path, such as one that pulls an atom out of the face. A second learned potential also annealed some of the best structures, and its structure is used where DFT found that clearly lower. A lower pose or path, or another reaction altogether, may exist.", "states": "All of these are r²SCAN+rVV10's, unless a key names another method. An atom's number is its place in the cell, and a bonded neighbour is any atom within about 1.3 times the sum of the covalent radii, which at a saddle can be a mere contact. Energies count from the surface before the step, with any arriving gas far away. Atoms' moments are Hirshfeld's. The dipole is the whole cell's, and is positive where its positive end is on top. The room above a site is the mean distance to the inhibitors' nearest heavy atom from points 1.5, 3 and 4.5 Å above it, each counted up to 6 Å. Positions are those of the precursor and the atoms that hold it, with the vacuum along +z.", "rates": "Rates are by transition-state theory, from each named method's energies on r²SCAN+rVV10's structures, with a value for each temperature. The spread is the range of the methods' logarithms. rev-vdW-DF2 and optB88-vdW are close kin, so their agreement shows little. Gases are ideal, with their translation, rigid rotation, symmetry number and spin. Estimated vibrations come from a rule of ours, which turns a gas's rigid motions into soft vibrations and is fitted to calculated ones, so their prefactors are only typical ones. On 919 calculated states, most of them outside that fit, it misses the free energy's thermal part by 12% on average (about 13-fold in a rate at 280 °C), and by far more with bulky ligands, so it's shifted to match a like calculated state where there is one. For a bulky precursor that is bonded or reacting on an insulator's layer, that shift instead comes from fits of ours to how tightly its structure is held, made on about 4,000 calculated states. With each face left out in turn, they miss those states' thermal part by 5% on average (about threefold in a rate at 250 °C). They're less sure in the most crowded states, and at a top that is no saddle. On a conductor's layer the same fits are used, and are less sure, since they were made on insulators. They're corrected there by half of their mean miss on the clean face, for that precursor or else for others. Every site is taken to cover 0.2 nm², to match the calculated one, to ignore its neighbours and to trap each molecule that strikes it while it's empty. Desorption follows from that by detailed balance. “At once” marks a constant over kT/h, about 10¹³ s⁻¹, where this theory fails and no spread is given. A reaction's rate is how fast an unreacted site is converted for good, if that were its only reaction. A product can fall back until its by-product leaves, or until a further step uses it up, which is assumed to take a second. Only the time that a site spends unreacted is counted, so a rate can exceed that step's. An H atom that splits off an arriving molecule on a metal is assumed not to return. The rate includes the wait for a molecule, so it can't exceed the collisions, and methods that all reach that limit may still differ on the barrier. Tunnelling, other conformers and a weakly bound molecule's free gliding are left out, so the spread isn't the whole error. These are single steps on an ideal face, and not rates of growth."}, "known_errors": ["A second check judged r²SCAN+rVV10's mean errors by pass marks that we fixed beforehand. Its measurements are mostly of small molecules, and its desorptions mostly of weakly bound ones, near 200 K. The 55 free-energy barriers to desorption from metals were 22% off, mostly too high, which passes, but is no better than guessing one value for all (rev-vdW-DF2 was 30% off, mostly too low, and misses). Without Au and Ag r²SCAN+rVV10's error is 32%, which would miss. The 31 on bare oxides and graphite were 18% off, which passes (rev-vdW-DF2 was 29% off, and misses). The 20 prefactors of desorption were 1.5 decades off, mostly too high, which only just passes, but is no better than guessing one value for all. The 16 free-energy barriers to a first reaction on metals were 26% off, mostly too low, which misses (rev-vdW-DF2 was 26% off, mostly too low, and misses). The 14 free-energy barriers to a layer's decomposition on metals were 51% off, mostly too high, which misses, and is no better than guessing one value for all (rev-vdW-DF2 was 50% off, and misses). The worst was four times too high, in a perfect layer that left its fragments no free site, and 3 more layers gave no value. The 10 chances that a precursor reacts at a collision were 4.2 decades off, too high in 8, which misses, and is no better than guessing one value for all (rev-vdW-DF2 was 4.0 decades off, too high in 8, and misses). About half of those references are our estimates from the dose that saturates a face, whereas the calculation is for its best site. The 12 chances that H₂ or CH₄ reacts at a collision with a metal were 1.6 decades off, too high in 12, which passes (rev-vdW-DF2 was 1.0 decades off, too high in 10, and passes). The 43 full layers' densities were 27% off, which misses. On metals the outcome was right for 42 of 43 molecules that react on heating, and 18 of 27 that leave whole, which misses. Another 5 of its slowest cases hadn't ended. No rate was checked for a precursor of Mo, Ru or Hf, on a native oxide, or for any precursor on a layer.", "The layer is one packing in a small periodic cell, on an ideal slab, and a missing molecule repeats in every cell. A real layer has a range of gaps, and boundaries and dirt, and can spread aside to make room. A co-reactant can also change it, as by hydrolysing a silane's remaining ligands. So these numbers don't say whether a real film grows. No barrier in a layer has been checked against a measurement.", "Forty cases on layers were searched again, from another seed and with twice the effort. In r²SCAN+rVV10, 76 bound states moved by 0.06 eV on average (5% of the binding), and three were lower by 0.2 to 0.9 eV. 126 reactions' tops moved by 0.15 eV (13% of their mean distance from the gas's level): 12 were lower by 0.2 to 1.3 eV, and 14 higher by 0.2 to 1.0. Both searches share their potentials and their rules for sites, and can miss the same path.", "Outside the rates, energies are electronic ones, extrapolated to no smearing, with no zero-point, thermal or entropy terms and no spin–orbit coupling. They hold for this slab and coverage, and the slab's size wasn't varied for this case.", "These are calculated steps on ideal slabs, and no forecast of whether or where a film grows, even where the methods agree. A rule that we built on such steps called 22 of 50 published cases of selective deposition rightly (44%), where always saying “no selectivity” gets 25.", "The TaN(100) slab isn't in its lowest form. The values here count from the slab as it was prepared, unless they say otherwise. We didn't test whether a state has taken a lower form.", "Our TaN(100) has only three planes, which may be too few. "], "doubts": ["Real cubic TaN has vacancies. This perfect, thin slab distorts, which lifts one top N in four and lowers the energy by about 0.17 eV for each top Ta. That pattern is this cell's, not a measured one, and an adsorbate can change it."], "on_the_layer_with_one_molecule_missing": {"the_layer_alone": {"room_above_the_roomiest_site_Å": 3.7, "moments_muB": {"cell": 0.66}, "work_function_eV": 3.13, "dipole_e_Å": 0.34}, "binding": {"value": {"quantity": "adsorption energy of the whole precursor, which is negative where it binds", "eV": {"r²SCAN+rVV10": -1.02, "optB88-vdW": -1.12, "rev-vdW-DF2": -0.79}, "agreement": "The slab's 3 methods with dispersion agree on the sign, and span 0.33 eV, or 32% of r²SCAN+rVV10's value."}, "held_by": "no bond or hydrogen bond, going by distances", "shortest_distances_Å": {"its H to an inhibitor's O": 2.05}, "height_of_its_Ru_above_the_undisturbed_layer's_highest_heavy_atom_Å": 0.9, "bader_charge_of_the_bound_molecule_e": 0.04, "notes": ["In optB88-vdW the atoms' moments differ much from r²SCAN+rVV10's in the bound precursor and the layer alone.", "In rev-vdW-DF2 the atoms' moments differ much from r²SCAN+rVV10's in the bound precursor and the layer alone."], "notes_on_the_results": {"doubts": ["The precursor binds less strongly here than on the full layer. That layer's pose was tried here too, less the missing molecule, and did worse than there."]}}, "reactions": [{"sort": "scission of its Ru–EtCp bond", "equation": "Ru(EtCp)₂ → Ru(EtCp)* + EtCp*", "outcome": "Its products didn't keep their bonds as DFT relaxed them."}, {"sort": "scission of one of its C–H bonds on the face's metal atoms", "equation": "Ru(EtCp)₂ → C₁₄H₁₇Ru* + H*, by C–H scission, on the face's metal atoms"}, {"sort": "an attack at the inhibitor's own O–H", "equation": "[C₅H₇O₂]H* + Ru(EtCp)₂ → [C₅H₇O₂]Ru(EtCp)* + EtCpH"}], "not_searched": ["The clean face's reaction Ru(EtCp)₂ → C₁₄H₁₇Ru* + H*, by C–H scission, with the H going to the face's N wasn't searched here."], "rates": {"celsius": [150, 250, 350], "gas_pressure_Pa": 10, "log10_collisions_with_a_site_per_second": [4.2, 4.1, 4.1], "the_whole_molecule": {"vibrations": "estimated", "entropy_of_adsorption_J_per_mol_K_at_250_C_and_1_bar": -198, "desorption": {"log10_prefactor_per_second_at_250_C": 18.2, "arrhenius_activation_energy_eV_at_250_C": {"r²SCAN+rVV10": 0.91, "rev-vdW-DF2": 0.68, "optB88-vdW": 1.01}, "log10_rate_constant_per_second": {"r²SCAN+rVV10": [7.4, 9.5, 10.9], "rev-vdW-DF2": [10.2, 11.7, 12.8], "optB88-vdW": [6.2, 8.5, 10.1], "spread": [4.0, 3.2, 2.7]}}, "log10_share_of_sites_taken_if_it_did_not_react": {"r²SCAN+rVV10": [-3.2, -5.3, -6.8], "rev-vdW-DF2": [-6.0, -7.6, -8.7], "optB88-vdW": [-2.0, -4.4, -6.0], "spread": [4.0, 3.2, 2.7]}}, "reactions": [{"equation": "Ru(EtCp)₂ → C₁₄H₁₇Ru* + H*, by C–H scission, on the face's metal atoms"}, {"equation": "[C₅H₇O₂]H* + Ru(EtCp)₂ → [C₅H₇O₂]Ru(EtCp)* + EtCpH, where the inhibitor's group is in square brackets", "vibrations": "estimated", "over_its_transition_state_from_the_bound_molecule": {"log10_prefactor_per_second_at_250_C": 12.4, "log10_rate_constant_per_second": {"r²SCAN+rVV10": [-14.1, -9.0, -5.6], "rev-vdW-DF2": [-14.7, -9.5, -6.0], "optB88-vdW": [-12.1, -7.5, -4.3], "spread": [2.6, 2.0, 1.7]}}, "log10_rate_per_site_per_second_if_it_were_the_only_reaction": {"r²SCAN+rVV10": [-17.3, -14.4, -12.3], "rev-vdW-DF2": [-20.6, -17.1, -14.6], "optB88-vdW": [-14.1, -11.8, -10.2], "spread": [6.5, 5.3, 4.4]}}]}}, "run_times": ["annealing of the layer with the learned potential PET-MAD and D3(BJ), 2 runs (141 to 156 atoms): 317 to 732 s each on 16 vCPUs (AMD EPYC).", "search for the precursor's poses on the layer with the learned potential PET-MAD and D3(BJ), 2 runs (174 to 189 atoms): 790 to 996 s each on 16 vCPUs (AMD EPYC).", "search for the precursor's reaction in the layer with the learned potential PET-MAD and D3(BJ), 7 runs (174 to 189 atoms): 1,654 to 4,415 s each on 16 vCPUs (AMD EPYC, Intel Xeon).", "r²SCAN+rVV10 relaxation of a molecule in the DFT code, with the learned potential PET-MAD choosing the steps, 2 runs (33 atoms): 48 to 336 s each on 16 vCPUs (AMD EPYC).", "r²SCAN+rVV10 single point of a molecule in the DFT code, with a search for lower electronic states (33 atoms): 36 s on 16 vCPUs (AMD EPYC).", "r²SCAN+rVV10 relaxation, with the learned potential PET-MAD choosing the steps, 15 runs (172 to 189 atoms): 557 to 2,138 s each on 32 vCPUs (AMD EPYC, Intel Xeon).", "anneals by molecular dynamics, and relaxations with a learned potential, and not DFT, 10 runs (174 to 189 atoms): 51 to 140 s each on one shared H100.", "r²SCAN+rVV10 single point, with a search for lower electronic states, 19 runs (141 to 189 atoms): 3,338 to 13,261 s each on 32 vCPUs (AMD EPYC, Intel Xeon).", "r²SCAN+rVV10 relaxation, with the learned potential PET-MAD choosing the steps, 6 runs (141 to 157 atoms): 218 to 2,633 s each on 16 vCPUs (AMD EPYC, Intel Xeon).", "r²SCAN+rVV10 held relaxation, with the learned potential PET-MAD choosing the steps, 2 runs (174 to 189 atoms): 664 to 1,124 s each on 32 vCPUs (AMD EPYC).", "r²SCAN+rVV10 search for a saddle in the DFT code, with the learned potential PET-MAD choosing the steps, 6 runs (174 to 189 atoms): 908 to 4,019 s each on 32 vCPUs (AMD EPYC, Intel Xeon).", "r²SCAN+rVV10 relaxation of a molecule in the DFT code, with the learned potential PET-MAD choosing the steps (17 atoms): 26 s on 8 vCPUs (AMD EPYC).", "r²SCAN+rVV10 single point of a molecule in the DFT code, with a search for lower electronic states (17 atoms): 52 s on 8 vCPUs (AMD EPYC).", "rev-vdW-DF2 single point, with a search for lower electronic states, 17 runs (141 to 189 atoms): 533 to 2,084 s each on 32 vCPUs (AMD EPYC, Intel Xeon).", "optB88-vdW single point, with a search for lower electronic states, 17 runs (141 to 189 atoms): 536 to 2,507 s each on 32 vCPUs (AMD EPYC, Intel Xeon).", "rev-vdW-DF2 single point of a molecule in the DFT code, with a search for lower electronic states (33 atoms): 32 s on 16 vCPUs (AMD EPYC).", "optB88-vdW single point of a molecule in the DFT code, with a search for lower electronic states (33 atoms): 22 s on 16 vCPUs (AMD EPYC).", "rev-vdW-DF2 single point of a molecule in the DFT code, with a search for lower electronic states (17 atoms): 24 s on 8 vCPUs (AMD EPYC).", "optB88-vdW single point of a molecule in the DFT code, with a search for lower electronic states (17 atoms): 18 s on 8 vCPUs (AMD EPYC)."]}